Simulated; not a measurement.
{"formula": "Na2SrSnS4", "space_group": "R3c", "property": "band gap", "method": {"name": "HSE06, without phonons or spin–orbit coupling, but for the values that name the coupling", "program": "dft", "known_error": "In our tests on 150 semiconductors to which it gave 1 to 4 eV, HSE06 missed the measured gap by 0.3 eV on average, and was up to about 1 eV too narrow in ionic ones."}, "notes": ["HSE06's band edges were sought on its k-mesh, at points where the ground state's bands lie at or near their edges, and where its own levels pointed to a narrower gap. So a place that symmetry doesn't fix is usually taken from those bands, and is only rough.", "The change that spin–orbit coupling makes to the gap is from HSE06 made self-consistent with it.", "Coordinates of k are in the reciprocal axes of the conventional cell."], "structure": {"cell": {"a": 23.924, "c": 7.146}, "sites": [["Na", "18b", 0.0041, 0.4636, 0], ["Na", "18b", 0.0682, 0.359, 0.8117], ["Sr", "18b", 0.1444, 0.011, 0.2661], ["Sn", "18b", 0.003, 0.191, 0.7658], ["S", "18b", 0.0039, 0.2589, 0.5167], ["S", "18b", 0.0088, 0.0999, 0.6562], ["S", "18b", 0.0786, 0.2557, 0.0003], ["S", "18b", 0.1882, 0.4269, 0.6158]], "relaxed_in": "r²SCAN", "starting_structure": "a measured one from the Crystallography Open Database"}, "values": {"band_gap_eV": 3.34, "gap_type": "indirect", "valence_top_at": "near k = (1, 0, 0.09)", "conduction_bottom_at": "Γ", "least_direct_gap_eV": 3.37, "least_direct_gap_at": "Γ", "band_gap_with_spin_orbit_eV": 3.34, "gap_type_with_spin_orbit": "direct, or nearly so", "least_direct_gap_with_spin_orbit_eV": 3.34}, "measured": ["The measured optical gap is 3.12 eV, at an unstated temperature, from the absorption edge, taken here to be of the form with space group R3c (Wu et al., 2019).", "A measured optical gap includes the effect of vibrations, which usually narrow it, by as much as 1 eV in the widest gaps. The exciton's binding lowers it too, and only some calculations include that. It can lie above a calculated one where the gap is indirect or forbidden, or where it is read from a Tauc plot, which depends on the kind of transition that is assumed.", "Measured: band gap 3.12 eV (trigonal)."], "ground_state": {"method": "r²SCAN", "program": "dft", "energy_above_hull_meV_per_atom": 19, "band_gap_eV": 2.77, "band_gap_with_spin_orbit_eV": 2.77, "magnetic_order": "none"}, "run_times": {"this_property": ["HSE06 single point with band energies, 2 runs (48 atoms): 49 s (4 k-points, bands at 1 k-point) and 2.0 min (5 k-points, bands at 4 k-points) on 32 vCPUs (AMD EPYC).", "HSE06+SOC single point with band energies (48 atoms, 4 k-points, bands at 1 k-point): 5.4 min on 32 vCPUs (AMD EPYC).", "Together these used 4.4 vCPU-hours."]}}